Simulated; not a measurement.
{"title": "Later ligand exchange, on amorphous HfO₂ with 6.7 OH per nm²: first Hf(NEtMe)₄ binds at O–H and loses NEtMe as HNEtMe; and in this step the grafted group loses NEtMe as HNEtMe to another O–H", "sort": "later ligand exchange", "process": "Steps of this sort occur in a precursor's half-cycle of atomic layer deposition. These molecules and this surface are one of many combinations that were calculated for comparison, and need not be a working process.", "equation": "O–H* + O–Hf(NEtMe)₃* → (O)₂Hf(NEtMe)₂* + HNEtMe", "notation": "A star marks what is bound to the surface. The atoms before a grafted atom count the surface's hydrogens that its ligands have taken, and it may be bonded to more. NEtMe is ethylmethylamido.", "surface": "amorphous HfO₂ with 6.7 OH per nm², carrying the product of O–H* + Hf(NEtMe)₄ → O–Hf(NEtMe)₃* + HNEtMe. Its Hf atom is bonded to two O and one OH of the face's own", "molecules": ["Hf(NEtMe)₄, tetrakis(ethylmethylamido)hafnium (TEMAH)", "HNEtMe, ethylmethylamine"], "series": [{"series": "on several surfaces: first Hf(NEtMe)₄ binds at X–H and loses NEtMe as HNEtMe; and in this step the grafted group loses NEtMe as HNEtMe to another X–H", "what_changes": "the surface", "here": "amorphous HfO₂ with 6.7 OH per nm²"}, {"series": "on amorphous HfO₂ with 6.7 OH per nm²: first M(NEtMe)₄ binds at O–H and loses NEtMe as HNEtMe; and in this step the grafted group loses NEtMe as HNEtMe to another O–H", "what_changes": "the central atom M", "here": "Hf"}, {"series": "on amorphous HfO₂ with 6.7 OH per nm²: first HfL₄ binds at O–H and loses L as HL; and in this step the grafted group loses L as HL to another O–H", "what_changes": "the ligand L", "here": "NEtMe"}, {"series": "on amorphous HfO₂ with 6.7 OH per nm²: Hf(NEtMe)₄ loses one NEtMe after another, the first as it arrives from the gas", "what_changes": "the number of ligands already lost", "here": 1}], "method": {"slab": "The slab was cut from a glass that the learned potential PET-MAD-S 1.6 quenched from the melt, and that r²SCAN+rVV10 relaxed to zero stress. Its lower part is held, and carries three split water molecules. That potential placed the water, and annealed the slab, and r²SCAN+rVV10 then chose among several forms. This is one patch of 1.2 nm² of one glass, whose sites differ from each other and from other patches'. For this record DFT relaxed all but the 49 held atoms of the slab's 141 (Hf₂₉C₉H₃₇N₃O₆₃), in a periodic cell of 11.05 by 10.82 Å at 92° (1.19 nm²) that is 30 Å high.", "dft": "Plane-wave PAW DFT in our DFT code, with a cutoff of 540 eV (around which the plane waves fade out), the Γ point alone, Gaussian smearing of 0.01 eV and a dipole correction. Each gas is one molecule in a box, at the same cutoff. Structures were converged on r²SCAN+rVV10's own forces, to 0.03 eV/Å unless a doubt says otherwise, by our optimiser, in which a learned potential only chooses the next point. Each energy is then a single point with a search for lower electronic states, magnetic ones included. The values in HSE06-D3(BJ), rev-vdW-DF2, RPBE and ωB97M-V are such single points on r²SCAN+rVV10's structures, and not those methods' own minima or saddles. RPBE has no dispersion term, so can put a state that dispersion binds, as it does a large adsorbed molecule, far too high.", "search": "Paths were searched with the potential PET-MAD (PET-MAD-S 1.6, learned from r²SCAN without spin), with D3(BJ) added. From 36 choices of reacting atoms it relaxed 224 poses with the bonds half made, tried to climb from 32 of them to saddles, and drove the bonds from 20 other starts, and found 42 paths, repeats included. The choices were of these sorts: at an OH bonded to three Hf, with that group's own hydrogen; at an OH bonded to one Hf, with that group's own hydrogen; at an OH bonded to two Hf, with that group's own hydrogen; at an OH bonded to three Hf, with the proton of a neighbour, an OH bonded to one Hf; at an OH bonded to one Hf, with the proton of a neighbour, an OH bonded to two Hf; at an OH bonded to two Hf, with the proton of a neighbour, an OH bonded to one Hf; with the proton of an OH bonded to one Hf, the Hf keeping the bonds that it has; with the proton of an OH bonded to two Hf, the Hf keeping the bonds that it has. A second learned potential made 192 further searches for saddles. 8 of the lowest paths were then tried in DFT. The record gives one that runs downhill from the gas if there is one, and otherwise the lowest, preferring those without side reactions. Each saddle has a negative curvature in DFT, and was followed down on both sides. A lower path, or another reaction altogether, may exist.", "zero_point_terms": "They are harmonic, from the vibrations of 18 atoms at and around the reacting bonds, with all the others held. Each is for r²SCAN+rVV10's own states, and needn't suit a method whose value is between others. None is given for a value whose free molecule isn't wholly among those atoms.", "warnings": "The optimiser's points go through the program's interface for dynamics, which can warn of a trajectory's energy whenever the search jumps to an unrelated structure. A real change of electronic state at a given structure shows against its single point, and is then listed as a doubt."}, "known_errors": ["This sort of step missed our check against measurements. Against 4 measured apparent activation energies, of silanes with silica's OH and of water with Al–CH₃, with zero-point terms added, r²SCAN+rVV10 was off by 0.27 eV on average (31% of their mean size), and too low in 2. On the same structures the error was 0.26 eV (30%) in HSE06-D3(BJ), 0.28 eV (33%) in rev-vdW-DF2, 0.48 eV (56%) in RPBE. Of 5 differences over 0.3 eV between those cases, r²SCAN+rVV10 had the right sign in 3, and was off by 0.45 eV (55%) on average. One reference was measured in supercritical CO₂, and one is our slope through two measured rates. No barrier of a metal precursor, or on a nitride, was checked. As a rough test of energies, one molecule's ligand exchanges in r²SCAN+rVV10 released this share of a whole cycle's measured heat, which includes the film's condensation: 72% for Al₂O₃.", "In 97 random steps of this kind, searched with one potential, a second search with twice the tries found a path more than 0.1 eV lower, or one with no barrier, in 16, where barriers averaged 0.9 eV. Three slower ones hadn't ended, and neither search can find a mechanism that wasn't among its routes.", "On our structures, mostly of non-metals, VASP's single points repeated 133 of r²SCAN+rVV10's barriers to 0.008 eV on average (1% of their mean size), and 159 reaction energies to 0.012 eV (1%). A finer k-mesh moved such values by under 0.01 eV on average (under 1%), and by 0.17 eV at most.", "Energies are electronic ones, extrapolated to no smearing, with no zero-point, thermal or entropy terms and no spin–orbit coupling. They hold for this slab and coverage, and the slab's size wasn't varied for this case."], "doubts": ["Some of these results are doubtful; see the notes after them."], "reacting_bonds": {"site_and_mechanism": "at an OH bonded to three Hf, with the proton of a neighbour, an OH bonded to one Hf", "bonds_to_form": ["H103–N120"], "bonds_to_break": ["O102–H103"], "bonds_free_to_break_or_stay": ["Hf105–N120"]}, "outcome": "One saddle was found on the path. The path's largest rise is from the path's end to the products apart.", "values": [{"quantity": "barrier", "definition": "The energy of the saddle less that of the path's start. In RPBE, another of the path's saddles or minima gives a larger value, which is the one given.", "eV": {"r²SCAN+rVV10": 0.26, "HSE06-D3(BJ)": 0.28, "rev-vdW-DF2": 0.18, "RPBE": -0.01, "ωB97M-V": 0.44}, "agreement": "The slab's 4 methods with dispersion span 0.26 eV, or 100% of r²SCAN+rVV10's value.", "zero_point_term_to_add_eV": {"r²SCAN+rVV10": -0.06}}, {"quantity": "reverse barrier", "definition": "The energy of the saddle less that of the path's end.", "eV": {"r²SCAN+rVV10": 0.39, "HSE06-D3(BJ)": 0.39, "rev-vdW-DF2": 0.42, "RPBE": 0.44, "ωB97M-V": 0.42}, "agreement": "The slab's 4 methods with dispersion span 0.03 eV, or 8% of r²SCAN+rVV10's value.", "zero_point_term_to_add_eV": {"r²SCAN+rVV10": -0.14}}, {"quantity": "largest rise", "definition": "Each method's own largest rise from one state to a later one, between the reactants and the products, among the states that it calculated. In r²SCAN+rVV10 it's from the path's end to the products apart.", "eV": {"r²SCAN+rVV10": 1.16, "HSE06-D3(BJ)": 1.12, "rev-vdW-DF2": 1.03, "RPBE": 0.03, "ωB97M-V": 1.16}, "agreement": "The slab's 4 methods with dispersion span 0.13 eV, or 11% of r²SCAN+rVV10's value."}, {"quantity": "reaction energy", "definition": "The energy of the products apart less that of the surface before the step. It's negative where the step releases energy. The surface after was relaxed from this path's end, and may not be in its lowest form.", "eV": {"r²SCAN+rVV10": 1.01, "HSE06-D3(BJ)": 0.94, "rev-vdW-DF2": 0.79, "RPBE": -0.46, "ωB97M-V": 1.08}, "agreement": "The slab's 4 methods with dispersion agree on the sign, and span 0.29 eV, or 29% of r²SCAN+rVV10's value. RPBE, without dispersion, has the opposite sign to r²SCAN+rVV10."}, {"quantity": "reaction energy to the lowest product found", "definition": "The same equation's energy, to the lowest product of a separate search over sites and conformers, which a learned potential proposed and DFT relaxed. No path to that product was calculated. This case's series take this value. Its route or site, before it relaxed: with the proton of an OH bonded to two Hf, the Hf keeping the bonds that it has. In it O72 is bonded to Hf74 and Hf55; Hf105 is bonded to O97, N120, N132, O94 and O78.", "eV": {"r²SCAN+rVV10": 0.62, "HSE06-D3(BJ)": 0.57, "rev-vdW-DF2": 0.43, "RPBE": -1.07, "ωB97M-V": 0.77}, "agreement": "The slab's 4 methods with dispersion agree on the sign, and span 0.34 eV, or 55% of r²SCAN+rVV10's value. RPBE, without dispersion, has the opposite sign to r²SCAN+rVV10."}, {"quantity": "reaction energy before anything leaves", "definition": "The energy of the path's end less that of the surface before the step.", "eV": {"r²SCAN+rVV10": -0.16, "HSE06-D3(BJ)": -0.19, "rev-vdW-DF2": -0.24, "RPBE": -0.46, "ωB97M-V": -0.06}, "agreement": "The slab's 4 methods with dispersion agree on the sign, and span 0.18 eV, or 112% of r²SCAN+rVV10's value. RPBE, without dispersion, has the same sign as r²SCAN+rVV10.", "zero_point_term_to_add_eV": {"r²SCAN+rVV10": 0.07}}, {"quantity": "desorption energy of what leaves", "definition": "The energy of the products apart less that of the path's end. It includes the surface's relaxation afterwards, and no barrier to it was searched for.", "eV": {"r²SCAN+rVV10": 1.16, "HSE06-D3(BJ)": 1.12, "rev-vdW-DF2": 1.03, "RPBE": 0.0, "ωB97M-V": 1.14}, "agreement": "The slab's 4 methods with dispersion agree on the sign, and span 0.13 eV, or 11% of r²SCAN+rVV10's value."}], "rate_constants": {"about": "log₁₀ of rates in s⁻¹ over one saddle at one site, by harmonic transition-state theory. Each takes its method's energies, and r²SCAN+rVV10's quantum vibrations of the atoms that the zero-point terms cover, with those under 50 cm⁻¹ raised to that. The spread is that of the methods with dispersion. It isn't the whole error, since tunnelling, other paths, anharmonic motion and the other atoms' entropy are left out. None is given where a barrier is too low for the theory, or from a molecule that the method binds by under 3kT. They haven't been checked against measurements, and aren't rates of growth or etching.", "tables": [{"of": "From the path's start over the saddle. The products lie above this saddle, so the whole step can be far slower.", "rates": [{"celsius": 100, "log10_per_second": {"r²SCAN+rVV10": 9.6, "HSE06-D3(BJ)": 9.4, "rev-vdW-DF2": 10.8, "RPBE": null, "ωB97M-V": 7.3}, "spread_in_decades": 3.5}, {"celsius": 200, "log10_per_second": {"r²SCAN+rVV10": 10.2, "HSE06-D3(BJ)": 10.0, "rev-vdW-DF2": 11.1, "RPBE": null, "ωB97M-V": 8.3}, "spread_in_decades": 2.8}, {"celsius": 300, "log10_per_second": {"r²SCAN+rVV10": 10.5, "HSE06-D3(BJ)": 10.4, "rev-vdW-DF2": 11.3, "RPBE": null, "ωB97M-V": 9.0}, "spread_in_decades": 2.3}, {"celsius": 400, "log10_per_second": {"r²SCAN+rVV10": 10.7, "HSE06-D3(BJ)": 10.6, "rev-vdW-DF2": 11.4, "RPBE": null, "ωB97M-V": 9.4}, "spread_in_decades": 2.0}]}, {"of": "Backwards from the path's end over the saddle. The molecule can desorb instead, so this doesn't rank gases by how readily they react.", "rates": [{"celsius": 100, "log10_per_second": {"r²SCAN+rVV10": 9.3, "HSE06-D3(BJ)": 9.3, "rev-vdW-DF2": 8.9, "RPBE": null, "ωB97M-V": 9.0}, "spread_in_decades": 0.4}, {"celsius": 200, "log10_per_second": {"r²SCAN+rVV10": 10.1, "HSE06-D3(BJ)": 10.1, "rev-vdW-DF2": 9.8, "RPBE": null, "ωB97M-V": 9.8}, "spread_in_decades": 0.3}, {"celsius": 300, "log10_per_second": {"r²SCAN+rVV10": 10.7, "HSE06-D3(BJ)": 10.7, "rev-vdW-DF2": 10.4, "RPBE": null, "ωB97M-V": 10.4}, "spread_in_decades": 0.3}, {"celsius": 400, "log10_per_second": {"r²SCAN+rVV10": 11.0, "HSE06-D3(BJ)": 11.0, "rev-vdW-DF2": 10.8, "RPBE": null, "ωB97M-V": 10.8}, "spread_in_decades": 0.2}]}]}, "states": {"about": "All of these are r²SCAN+rVV10's, unless a key names another method. An atom's number is its place in the cell, and a bonded neighbour is any atom within about 1.3 times the sum of the covalent radii, which at a saddle can be a mere contact. Energies count from the surface before the step, with any arriving gas far away. An imaginary wavenumber is from DFT's curvature along a direction that the optimiser's model gave, so its size is a lower limit. Stiff vibrations are the harmonic ones above 1300 cm⁻¹, of the atoms around the reacting bonds alone. A slab's gap and edges are those of the whole thin slab at its k-points, surface states and underside included, so they aren't the material's own. Where a molecule has no bound empty level, its LUMO is a state of its box. The dipole is the whole cell's, and is positive where its positive end is on top.", "in_order": [{"state": "the surface before the step", "is": "a minimum", "energy_eV": 0.0, "lengths_Å": {"H103–N120": 3.99, "O102–H103": 0.96, "Hf105–N120": 2.06}, "bonded_neighbours_Å": {"O102": "H103 0.96, Hf55 2.01", "H103": "O102 0.96", "Hf105": "N120 2.06, N132 2.07, N108 2.08, O97 2.16, O78 2.25, O94 2.44", "N120": "C121 1.45, C119 1.46, Hf105 2.06"}, "bader_charges_e": {"O102": -1.26, "H103": 0.57, "Hf105": 2.54, "N120": -1.25}, "gap_eV": {"r²SCAN+rVV10": 2.98, "HSE06-D3(BJ)": 3.94}, "band_edges_from_the_vacuum_eV": {"r²SCAN+rVV10": {"highest_filled": -4.72, "lowest_empty": -1.74}, "HSE06-D3(BJ)": {"highest_filled": -5.31, "lowest_empty": -1.36}}, "dipole_e_Å": 0.23}, {"state": "the path's start", "is": "a minimum", "energy_eV": -0.03, "lengths_Å": {"H103–N120": 3.14, "O102–H103": 0.96, "Hf105–N120": 2.06}, "bonded_neighbours_Å": {"O102": "H103 0.96, Hf55 2.00", "H103": "O102 0.96", "Hf105": "N120 2.06, N132 2.07, N108 2.23, O97 2.14, O94 2.17, O78 2.25", "N120": "C121 1.45, C119 1.46, Hf105 2.06"}, "bader_charges_e": {"O102": -1.28, "H103": 0.59, "Hf105": 2.58, "N120": -1.25}, "gap_eV": {"r²SCAN+rVV10": 3.09, "HSE06-D3(BJ)": 4.05}, "dipole_e_Å": 0.31, "other_bonds_since_the_reactants": "O51–Hf55 and Hf79–N108 formed, and Hf55–O94 parted"}, {"state": "the saddle", "is": "a saddle", "energy_eV": 0.24, "lengths_Å": {"H103–N120": 1.47, "O102–H103": 1.11, "Hf105–N120": 2.18}, "angles_deg": {"O102–H103–N120": 172, "Hf105–N120–H103": 98}, "imaginary_wavenumber_per_cm": 321, "bonded_neighbours_Å": {"O102": "H103 1.11, Hf55 1.92", "H103": "O102 1.11", "Hf105": "N132 2.08, N108 2.11, N120 2.18, O97 2.17, O78 2.18, O94 2.25", "N120": "C121 1.46, C119 1.47, Hf105 2.18"}, "bader_charges_e": {"O102": -1.28, "H103": 0.57, "Hf105": 2.6, "N120": -1.23}, "gap_eV": {"r²SCAN+rVV10": 2.92, "HSE06-D3(BJ)": 3.87}, "dipole_e_Å": 0.17, "other_bonds_since_the_reactants": "Hf55–O94 parted"}, {"state": "the path's end", "is": "a minimum", "energy_eV": -0.16, "lengths_Å": {"H103–N120": 1.04, "O102–H103": 1.8, "Hf105–N120": 2.31}, "bonded_neighbours_Å": {"O102": "Hf55 1.86", "H103": "N120 1.04", "Hf105": "N132 2.08, N108 2.10, N120 2.31, O78 2.10, O97 2.15, O94 2.22", "N120": "H103 1.04, C121 1.47, C119 1.48, Hf105 2.31"}, "bader_charges_e": {"O102": -1.26, "H103": 0.46, "Hf105": 2.6, "N120": -1.17}, "gap_eV": {"r²SCAN+rVV10": 3.29, "HSE06-D3(BJ)": 4.25}, "dipole_e_Å": 0.53, "other_bonds_since_the_reactants": "Hf55–O94 parted"}, {"state": "the surface after the step", "is": "a minimum", "stiff_vibrations_per_cm": [3857], "bonded_neighbours_Å": {"O102": "H95 0.96, Hf55 2.00", "Hf105": "O78 2.00, O94 2.12, O97 2.13, N132 2.06, N108 2.09"}, "bader_charges_e": {"O102": -1.25, "Hf105": 2.55}, "gap_eV": {"r²SCAN+rVV10": 3.28, "HSE06-D3(BJ)": 4.18}, "band_edges_from_the_vacuum_eV": {"r²SCAN+rVV10": {"highest_filled": -5.08, "lowest_empty": -1.8}, "HSE06-D3(BJ)": {"highest_filled": -5.66, "lowest_empty": -1.48}}, "dipole_e_Å": 0.31, "other_bonds_since_the_reactants": "H95–O102 formed, and O94–H95 parted"}, {"state": "the leaving gas", "is": "a molecule of C₃H₉N", "lengths_Å": {"H103–N120": 1.01}, "bonded_neighbours_Å": {"H103": "N120 1.01", "N120": "H103 1.01, C121 1.45, C119 1.45"}, "bader_charges_e": {"H103": 0.33, "N120": -1.03}, "homo_lumo_gap_eV": {"r²SCAN+rVV10": 5.15, "HSE06-D3(BJ)": 5.6}}]}, "structures": {"about": "Positions in Å of the reacting groups and the atoms that hold them, with the vacuum along +z. The slab is periodic in its plane, so two bonded atoms may be printed a cell apart. The minima and saddles are r²SCAN+rVV10's.", "the path's start": "Hf55 4.29 4.63 16.75; O78 0.74 5.07 15.86; O94 1.93 6.60 17.54; O97 2.56 3.72 17.22; O102 4.53 5.94 18.25; H103 4.51 5.81 19.20; Hf105 0.90 4.76 18.08; N108 0.17 2.78 17.33; C118 2.44 6.38 21.40; C119 1.42 5.28 21.09; N120 1.77 4.46 19.93; C121 2.84 3.54 20.26; H122 2.53 7.06 20.55; H123 3.43 5.97 21.62; H124 2.13 6.97 22.26; H125 1.30 4.64 21.98; H126 0.45 5.76 20.91; H127 3.10 2.93 19.40; H128 2.56 2.88 21.09; H129 3.77 4.05 20.58; N132 -0.80 5.75 18.72", "the saddle": "Hf55 4.26 4.56 16.80; O78 0.68 5.02 15.89; O94 1.87 6.63 17.49; O97 2.47 3.60 17.15; O102 4.20 5.64 18.39; H103 3.37 5.33 19.05; Hf105 0.83 4.72 18.04; N108 -0.14 2.85 17.88; C118 3.04 6.36 21.57; C119 1.84 5.88 20.75; N120 2.17 4.85 19.75; C121 2.66 3.62 20.38; H122 3.84 6.71 20.91; H123 3.44 5.57 22.21; H124 2.74 7.19 22.22; H125 1.06 5.51 21.43; H126 1.41 6.73 20.22; H127 2.82 2.86 19.61; H128 1.96 3.23 21.12; H129 3.62 3.77 20.88; N132 -0.80 5.78 18.77", "the path's end": "Hf55 4.28 4.64 16.83; O78 0.65 5.03 15.90; O94 1.91 6.60 17.50; O97 2.47 3.61 17.17; O102 4.27 5.89 18.21; H103 3.07 5.20 19.36; Hf105 0.82 4.73 17.97; N108 -0.14 2.86 17.93; C118 2.93 6.37 21.70; C119 1.81 5.96 20.76; N120 2.19 4.88 19.82; C121 2.48 3.60 20.49; H122 3.82 6.64 21.13; H123 3.19 5.59 22.41; H124 2.62 7.25 22.28; H125 0.92 5.63 21.31; H126 1.50 6.82 20.15; H127 2.81 2.88 19.74; H128 1.58 3.23 20.97; H129 3.27 3.70 21.24; N132 -0.79 5.76 18.80"}, "notes_on_the_results": {"doubts": ["By the surface after the step, O94–H95 parted too. The equation doesn't show that, and the energies include it."]}, "run_times": ["search for the lowest product with the learned potential PET-MAD and D3(BJ), 2 runs (141 to 154 atoms): 781 to 871 s each on 16 vCPUs (AMD EPYC).", "first guesses at the step's saddles with the learned potential PET-MAD and D3(BJ), 2 runs (141 to 154 atoms): 762 to 1,242 s each on 16 vCPUs (AMD EPYC, Intel Xeon).", "relaxations with a learned potential, and not DFT, 2 runs (128 to 141 atoms): 21 to 68 s each on one shared H100.", "checks of the proposed structures with the learned potential PET-MAD and D3(BJ), 3 runs (141 to 154 atoms): 91 to 342 s each on 8 vCPUs (AMD EPYC, Intel Xeon).", "r²SCAN+rVV10 relaxation in our DFT code, with the learned potential PET-MAD choosing the steps, 11 runs (105 to 141 atoms): 46 to 284 s each on 16 vCPUs (AMD EPYC, Intel Xeon).", "r²SCAN+rVV10 single point in our DFT code, with a search for lower electronic states, 15 runs (105 to 141 atoms): 98 to 462 s each on 16 vCPUs (AMD EPYC, Intel Xeon).", "r²SCAN+rVV10 relaxation of a molecule in our DFT code, with the learned potential PET-MAD choosing the steps (49 atoms): 60 s on 16 vCPUs (AMD EPYC).", "r²SCAN+rVV10 single point of a molecule in our DFT code, with a search for lower electronic states (49 atoms): 68 s on 16 vCPUs (AMD EPYC).", "search for the step's paths with the learned potential PET-MAD and D3(BJ) (141 atoms): 6,489 s on 16 vCPUs (AMD EPYC).", "searches for saddles and their ends with a learned potential, and not DFT, 3 runs (141 atoms): 31 to 408 s each on one shared H100.", "turning groups about their bonds, with no energies: 3 s on 4 vCPUs (AMD EPYC).", "r²SCAN+rVV10 search for saddles and their ends in our DFT code, with the learned potential PET-MAD choosing the steps (141 atoms): 2,269 s on 16 vCPUs (Intel Xeon).", "r²SCAN+rVV10 relaxation of a molecule in our DFT code, with the learned potential PET-MAD choosing the steps, 2 runs (13 atoms): 31 to 47 s each on 8 vCPUs (AMD EPYC, Intel Xeon).", "r²SCAN+rVV10 single point of a molecule in our DFT code, with a search for lower electronic states, 2 runs (13 atoms): 27 to 42 s each on 8 vCPUs (AMD EPYC).", "rev-vdW-DF2 single point in our DFT code, with a search for lower electronic states, 2 runs (128 to 141 atoms): 84 to 125 s each on 16 vCPUs (AMD EPYC 9755, Intel Xeon).", "RPBE single point in our DFT code, with a search for lower electronic states, 2 runs (128 to 141 atoms): 70 to 142 s each on 16 vCPUs (Intel Xeon).", "HSE06-D3(BJ) single point in our DFT code, with a search for lower electronic states, 2 runs (128 to 141 atoms): 472 to 553 s each on 16 vCPUs (AMD EPYC).", "ωB97M-V single point in our DFT code, with a search for lower electronic states, 2 runs (128 to 141 atoms): 1,769 to 2,162 s each on 16 vCPUs (AMD EPYC).", "rev-vdW-DF2 single point of a molecule in our DFT code, with a search for lower electronic states (13 atoms): 27 s on 8 vCPUs (Intel Xeon).", "RPBE single point of a molecule in our DFT code, with a search for lower electronic states (13 atoms): 16 s on 8 vCPUs (Intel Xeon).", "HSE06-D3(BJ) single point of a molecule in our DFT code, with a search for lower electronic states (13 atoms): 33 s on 8 vCPUs (Intel Xeon).", "ωB97M-V single point of a molecule in our DFT code, with a search for lower electronic states (13 atoms): 69 s on 8 vCPUs (AMD EPYC).", "rev-vdW-DF2 single points on 4 structures in our DFT code, with a search for lower electronic states (141 atoms): 335 s on 16 vCPUs (AMD EPYC).", "RPBE single points on 4 structures in our DFT code, with a search for lower electronic states (141 atoms): 513 s on 16 vCPUs (Intel Xeon).", "HSE06-D3(BJ) single points on 4 structures in our DFT code, with a search for lower electronic states (141 atoms): 2,421 s on 16 vCPUs (AMD EPYC).", "ωB97M-V single points on 4 structures in our DFT code, with a search for lower electronic states (141 atoms): 13,729 s on 16 vCPUs (Intel Xeon).", "r²SCAN+rVV10 force constants by finite differences in our DFT code, 5 runs (128 to 141 atoms): 887 to 3,728 s each on 16 vCPUs (Intel Xeon).", "r²SCAN+rVV10 force constants by finite differences in our DFT code (13 atoms): 217 s on 8 vCPUs (AMD EPYC)."]}